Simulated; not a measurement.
{"formula": "Ba2PrInSe5", "space_group": "Cmc2_1", "property": "band gap", "method": {"name": "HSE06, without phonons or spin–orbit coupling", "program": "our DFT code", "known_error": "In our tests on six semiconductors with 4f electrons in the core, HSE06's gap was narrower than the measured one, mostly an edge of absorption, by 0.35 eV on average and by up to 0.6."}, "notes": ["Real 4f levels can lie within the gap, and absorb light below it.", "The gap with spin–orbit coupling isn't calculated, since our PAW files with 4f electrons in the core are only scalar-relativistic.", "Spin–orbit coupling, which is left out, may narrow this gap.", "The remaining notes are on the crystal's structure and ground state.", "Pr is calculated as trivalent, with its 4f electrons held in the core, so their moment and levels are left out. Its PAW file is pslibrary's, regenerated with an added f projector that was set by agreement with VASP."], "values": {"band_gap_eV": 1.9, "gap_type": "direct", "valence_top_at": "Γ", "conduction_bottom_at": "Γ", "least_direct_gap_eV": 1.9, "band_gap_with_spin_orbit_eV": null}, "structure": {"cell": {"a": 4.341, "b": 19.041, "c": 13.333}, "sites": [["Ba", "4a", 0, 0.1152, 0], ["Ba", "4a", 0, 0.1295, 0.3667], ["Pr", "4a", 0, 0.2112, 0.6645], ["In", "4a", 0, 0.4493, 0.2454], ["Se", "4a", 0, 0.0462, 0.6336], ["Se", "4a", 0, 0.2906, 0.0166], ["Se", "4a", 0, 0.3162, 0.3185], ["Se", "4a", 0, 0.3611, 0.6811], ["Se", "4a", 0, 0.4946, 0.9174]], "relaxed_in": "r²SCAN+rVV10", "starting_structure": "a calculated one from the Open Quantum Materials Database"}, "ground_state": {"method": "r²SCAN+rVV10", "program": "our DFT code", "energy_above_hull_meV_per_atom": 0, "band_gap_eV": 1.45, "magnetic_order_without_4f_moments": "none"}, "run_times": {"this_property": ["Our DFT code, HSE06 single point with band energies (18 atoms, 24 k-points, bands at 2 k-points): 3.9 min on 32 vCPUs (AMD EPYC)."]}}